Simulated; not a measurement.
{"material": "amorphous Zn₅₃Sn₃₄W₁₃ oxide", "family": "amorphous oxide semiconductors", "design": {"base": "Zn", "second": "Sn", "second_percent": 34, "third": "W", "third_percent": 13, "fourth": null, "fourth_percent": 0}, "nominal_atomic_percent": {"O": 61.54, "Sn": 13.08, "W": 5.0, "Zn": 20.38}, "method": "One cell of this glass, which learned potentials quenched from the melt and DFT then relaxed. One cell's values scatter about the glass's. Springs kept the hot anions from pairing. So fast a quench leaves more disorder than a real glass has, and the composition may really crystallise or unmix. VASP then calculated the cells in r²SCAN+rVV10 at one k-point, without spin. A learned potential proposes how the ions follow a strain or a field, and directions in which it slides are pinned. That can leave one cell's modulus a fifth too high. The moduli are Voigt's averages, an upper bound. Neighbours are counted within 1.32 times the cation's usual distance to its three nearest anions, and their means are over the cations. The mean bond length averages each kind of bond's median. The formation energy is from the elements' crystals and molecules, with no correction. The electrons' responses are plain r²SCAN's. The spectrum is of independent electrons on a finer mesh, with the empty bands raised by HSE06's shift. Tauc's line is fitted where α is 30,000 to 200,000 per cm, and no gap is given where it ends well below the cells' lowest transitions. The index is at 633 nm, from ε∞ in a finite field, with that spectrum's dispersion.", "check_against_measurements": {"summary": "Against measurements on dense films and bulk glasses of oxides and oxynitrides, this method's mean error, and its root-mean-square error in a change, were: density 1% low and 5% (45 cases); Young's modulus 18% low and 21% (29 cases); index 1% high and 3% (34 cases); dielectric constant κ 3% low and 37% (76 cases); Tauc gap 13% low and 23% (31 cases, and 1 with no value). Over amorphous materials of all sorts, they were 1% high and 2% for 50 bond lengths, and 1% high and 13% for 53 coordination numbers. No formation energy or thermal conductivity was compared.", "properties": {"density": {"bar": "met", "least_change_taken_as_resolved": "12%"}, "Young's modulus": {"bar": "missed, with an error in a change of 21% (23% among films), against a bar of 11% and 64% for predicting no change", "least_change_taken_as_resolved": "26%"}, "refractive index": {"bar": "missed, with an error in a change of 4.1% among films, against a bar of 3.5% and 19% for predicting no change", "least_change_taken_as_resolved": "7%"}, "dielectric constant κ": {"bar": "missed, with an error in a change of 37% (45% among films), against a bar of 15% and 90% for predicting no change", "least_change_taken_as_resolved": "57%"}, "mean bond length": {"bar": "missed, with an error in a change of 2.7% among films, against a bar of 2% and 22% for predicting no change", "least_change_taken_as_resolved": "4%"}, "mean coordination number": {"bar": "missed, with an error in a change of 13% (15% among films), against a bar of 10% and 69% for predicting no change", "least_change_taken_as_resolved": "17%"}}}, "atoms_in_the_cell": {"O": 61, "Sn": 13, "W": 5, "Zn": 20}, "density_g_per_cm3": 6.226, "youngs_modulus_gpa": 83.178, "mean_coordination": 5.026, "mean_bond_length_angstrom": 2.014, "formation_energy_ev_per_atom": -1.769, "bulk_modulus_gpa": 76.777, "shear_modulus_gpa": 31.52, "failures": [], "structure_from_the_learned_potential": {"cubic_cell_side_angstrom": 10.909, "positions_angstrom": {"O": [[0.106, 1.623, 7.753], [3.503, 7.936, 7.445], [2.268, 3.553, 2.649], [2.925, 7.24, 3.853], [1.877, 5.017, 10.635], [4.635, 3.703, 4.02], [5.144, 1.16, 4.679], [6.142, 8.936, 3.15], [2.559, 1.682, 8.769], [9.496, 5.68, 6.704], [7.808, 5.764, 1.116], [1.545, 10.07, 7.968], [6.257, 0.625, 2.286], [9.29, 2.945, 5.914], [6.548, 4.216, 6.183], [10.484, 2.83, 2.189], [9.541, 8.585, 8.434], [2.089, 10.116, 10.619], [5.803, 3.674, 1.573], [4.558, 8.642, 9.964], [6.009, 5.92, 3.334], [10.652, 5.316, 1.258], [8.64, 6.222, 4.108], [3.482, 9.4, 2.14], [8.249, 3.086, 3.692], [6.872, 6.162, 8.669], [5.307, 0.858, 10.575], [4.26, 2.981, 7.572], [3.198, 5.649, 5.829], [0.161, 4.297, 4.443], [3.726, 3.047, 10.609], [4.952, 0.408, 8.21], [0.917, 10.084, 2.893], [10.693, 1.311, 4.427], [10.068, 0.226, 9.927], [9.785, 5.81, 9.559], [5.626, 7.059, 5.677], [1.483, 7.286, 9.096], [3.428, 1.059, 2.699], [9.358, 0.171, 1.887], [10.17, 7.978, 0.596], [1.33, 4.403, 7.67], [6.031, 3.113, 9.35], [0.284, 7.044, 3.577], [8.095, 10.88, 4.207], [8.215, 7.902, 6.178], [6.645, 9.001, 8.214], [7.473, 9.717, 0.141], [4.173, 5.656, 8.625], [0.942, 7.091, 6.316], [8.222, 0.544, 7.292], [8.941, 8.664, 3.021], [10.577, 3.256, 10.398], [10.454, 9.255, 5.473], [1.1, 1.544, 0.594], [2.057, 7.391, 1.036], [8.195, 2.653, 0.516], [4.02, 9.784, 5.149], [8.765, 3.173, 8.548], [2.449, 2.348, 5.273], [4.827, 6.218, 0.714]], "Sn": [[7.622, 9.986, 2.197], [10.02, 10.324, 3.823], [1.685, 8.29, 2.734], [8.625, 6.798, 8.125], [1.094, 3.647, 0.922], [0.534, 6.639, 10.76], [9.985, 7.231, 5.288], [5.93, 10.09, 9.679], [3.845, 7.814, 5.501], [1.14, 0.481, 9.405], [4.756, 10.446, 3.344], [2.382, 6.11, 7.681], [9.835, 1.557, 0.523]], "W": [[3.328, 2.58, 3.762], [4.498, 2.157, 9.206], [6.141, 5.388, 1.679], [9.302, 1.969, 7.405], [10.048, 2.923, 3.96]], "Zn": [[6.441, 1.981, 0.789], [2.141, 0.063, 1.436], [1.579, 5.796, 4.668], [2.718, 8.949, 9.116], [8.118, 4.871, 5.458], [8.173, 9.566, 7.099], [4.715, 0.308, 6.373], [9.543, 6.844, 2.245], [2.278, 2.815, 7.189], [5.112, 5.119, 5.329], [0.384, 8.794, 7.31], [9.026, 4.48, 0.149], [9.371, 9.279, 10.346], [5.346, 7.392, 8.357], [3.785, 4.992, 10.376], [6.992, 1.578, 4.06], [3.897, 8.051, 0.753], [10.656, 4.286, 8.672], [6.003, 4.509, 7.986], [7.066, 7.596, 4.438]]}}, "structure_relaxed_by_dft": {"cubic_cell_side_angstrom": 10.817, "positions_angstrom": {"O": [[0.396, 1.713, 7.816], [3.445, 7.874, 7.419], [2.196, 3.478, 2.539], [2.94, 7.191, 3.848], [1.894, 4.888, 10.512], [4.371, 3.924, 4.102], [4.952, 1.32, 4.521], [6.124, 8.933, 3.197], [2.654, 1.909, 9.36], [9.188, 5.771, 6.669], [7.735, 5.731, 1.138], [1.668, 10.148, 7.939], [6.261, 0.629, 2.289], [9.49, 2.455, 5.999], [6.531, 4.014, 6.044], [10.171, 2.976, 2.211], [9.597, 8.636, 8.346], [1.948, 9.99, 10.606], [5.974, 3.551, 2.103], [4.529, 8.36, 9.92], [5.955, 6.091, 3.347], [10.564, 5.378, 1.251], [8.58, 6.27, 4.023], [3.519, 9.247, 2.079], [8.198, 3.172, 3.96], [6.891, 5.867, 8.661], [5.292, 0.58, 10.456], [3.876, 2.101, 7.239], [3.109, 5.628, 5.846], [0.159, 4.328, 4.526], [4.613, 2.974, 10.536], [4.846, 10.782, 8.165], [0.967, 9.995, 2.852], [0.013, 1.324, 4.173], [9.856, 0.484, 9.661], [9.629, 5.97, 9.44], [5.594, 6.927, 5.821], [1.457, 7.32, 9.028], [3.395, 1.07, 2.56], [9.191, 0.281, 1.866], [10.176, 8.047, 0.627], [1.193, 4.411, 7.569], [6.074, 2.494, 8.492], [0.294, 7.055, 3.57], [8.121, 0.124, 4.437], [8.117, 8.024, 6.039], [6.728, 8.481, 8.26], [7.479, 9.505, 0.104], [4.01, 5.435, 8.503], [0.857, 7.102, 6.3], [8.213, 0.474, 7.456], [8.9, 8.712, 3.008], [10.337, 3.325, 10.326], [10.317, 9.344, 5.451], [0.895, 1.545, 0.642], [2.073, 7.204, 1.036], [7.873, 2.681, 0.282], [3.995, 9.736, 5.087], [8.697, 3.309, 8.358], [2.292, 2.358, 5.143], [4.777, 5.914, 0.748]], "Sn": [[7.543, 9.881, 2.092], [10.002, 10.339, 3.703], [1.722, 8.207, 2.664], [8.307, 7.132, 8.044], [0.941, 3.681, 0.922], [0.513, 6.614, 10.632], [9.897, 7.256, 5.25], [5.949, 9.718, 9.557], [3.855, 7.763, 5.498], [1.162, 0.58, 9.446], [4.683, 10.413, 3.265], [2.288, 6.08, 7.663], [9.561, 1.701, 0.493]], "W": [[3.299, 2.594, 3.731], [4.548, 1.769, 9.049], [6.118, 5.283, 1.813], [9.38, 1.816, 7.648], [10.01, 2.925, 4.029]], "Zn": [[6.133, 2.04, 0.795], [2.082, 0.133, 1.449], [1.597, 5.763, 4.598], [2.775, 8.938, 9.084], [7.902, 4.911, 5.194], [8.335, 9.907, 6.142], [4.301, 0.45, 6.293], [9.462, 6.835, 2.2], [2.072, 2.764, 7.197], [4.946, 4.957, 5.692], [0.469, 8.828, 7.327], [8.833, 4.58, 10.735], [9.407, 9.284, 10.183], [5.243, 6.986, 8.326], [3.785, 4.683, 10.244], [6.875, 1.688, 4.113], [3.925, 7.764, 0.8], [10.224, 4.726, 8.052], [6.785, 4.137, 7.932], [6.92, 7.556, 4.452]]}}, "run_times": ["melt and quench on the learned potential PET-MAD-S 1.6, 6 runs (99 to 101 atoms): 9,598 to 15,880 s each on 4 vCPUs (AMD EPYC).", "r²SCAN+rVV10 relaxation in VASP, 6 runs (99 to 101 atoms): 1,303 to 7,349 s each on 16 vCPUs (AMD EPYC, Intel Xeon).", "r²SCAN response to a field in VASP, 4 runs (99 to 101 atoms): 1,602 to 3,809 s each on 16 vCPUs (AMD EPYC, Intel Xeon).", "r²SCAN+rVV10 force constants in VASP, 4 runs (99 to 101 atoms): 1,512 to 2,079 s each on 16 vCPUs (AMD EPYC, Intel Xeon).", "r²SCAN+rVV10 elastic constants in VASP, 6 runs (99 to 101 atoms): 1,412 to 3,223 s each on 16 vCPUs (AMD EPYC, Intel Xeon).", "HSE06 levels in VASP, 4 runs (99 to 101 atoms): 216 to 318 s each on 16 vCPUs (AMD EPYC, Intel Xeon).", "r²SCAN optical spectrum in VASP, 4 runs (99 to 101 atoms): 1,172 to 2,630 s each on 16 vCPUs (AMD EPYC, Intel Xeon)."]}